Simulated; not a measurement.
{"formula": "CsPbPO4", "space_group": "Pnma", "property": "refractive index and optical absorption", "method": {"name": "r²SCAN with spin–orbit coupling, by independent particles, with the shift that would give HSE06's gap without the coupling, and without excitons, local fields or phonons", "program": "dft", "known_error": "In our tests it missed 15 measured gaps of compounds of Tl, Pb or Bi by 0.4 eV on average, mostly too low, and eight refractive indices were 4% too high."}, "notes": ["Each transition is smeared by 0.1 eV, which limits how well an onset is placed.", "The remaining notes are on the crystal's structure and ground state.", "The gap in r²SCAN is typically 20 to 30% too narrow, by our tests.", "With spin–orbit coupling a gap in r²SCAN is usually too narrow, so it needn't be nearer the real one than the gap without."], "structure": {"cell": {"a": 9.956, "b": 5.672, "c": 9.092}, "sites": [["Cs", "4c", 0.0235, 0.25, 0.1492], ["Pb", "4c", 0.1582, 0.25, 0.593], ["P", "4c", 0.3336, 0.25, 0.9129], ["O", "4c", 0.3981, 0.25, 0.7599], ["O", "4c", 0.4432, 0.25, 0.0351], ["O", "8d", 0.2448, 0.0267, 0.9336]], "relaxed_in": "r²SCAN", "starting_structure": "a calculated one from the Materials Project"}, "values": {"refractive_index_at_long_wavelengths": 1.81, "electronic_permittivity": 3.29, "refractive_index_at_589_nm": 1.85, "refractive_index_at_589_nm_by_polarisation": {"along a": 1.86, "along b": 1.85, "along c": 1.84}, "birefringence_at_long_wavelengths": 0.026, "birefringence_at_589_nm": 0.03, "abbe_number": 31, "onset_of_direct_absorption_at_1_per_μm_eV": 4.78, "onset_above_band_gap_eV": 0.1, "onset_of_direct_absorption_at_10_per_μm_eV": 4.95, "direct_absorption_at_589_nm_per_μm": 0, "efficiency_of_an_ideal_solar_cell_0.5_μm_thick_by_direct_absorption_percent": 0.0}, "ground_state": {"method": "r²SCAN", "program": "dft", "energy_above_hull_meV_per_atom": 0, "magnetic_order": "none"}, "notes_on_the_results": {"notes": ["Every transition is moved up by 0.76 eV, which without the coupling would make the least direct gap 5.36 eV, as in HSE06. The coupling narrows r²SCAN's least direct gap by 0.58 eV, to 4.02 eV, which the shift makes 4.78 eV. It narrows r²SCAN's band gap by 0.62 eV, and the same change turns the 5.30 eV in HSE06 into 4.68 eV.", "All polarisations reach 1 per μm together, at 4.78 eV.", "Up to 12 eV, the mean ε₂, smoothed, has peaks of 2.5 at 5.7 eV, 3.6 at 7.3 eV and 2.1 at 9.0 eV.", "Without the coupling, by the same functional and shift, absorption would reach 1 per μm at 5.36 eV, which is 0.06 eV above its band gap of 5.30 eV; the spread between polarisations would be 0.20 eV; the index at 589 nm would be 1.83; the Abbe number would be 35.7; a film's efficiency would be 0.0%."]}, "run_times": {"this_property": ["r²SCAN single point (28 atoms, 24 k-points): 15 s on 4 vCPUs (AMD EPYC).", "HSE06 single point with band energies (28 atoms, 12 k-points, bands at 5 k-points): 38 s on 16 vCPUs (AMD EPYC).", "r²SCAN+SOC single point with band energies (28 atoms, 24 k-points, with a search for the band edges over many further k-points): 33 s on 16 vCPUs (AMD EPYC).", "r²SCAN+SOC single point with independent-particle optics (28 atoms, 45 k-points, 1,215-point k-mesh for the optics, 202 empty bands): 1.8 h on 32 vCPUs (AMD EPYC).", "r²SCAN single point with independent-particle optics (28 atoms, 45 k-points, 1,215-point k-mesh for the optics, 101 empty bands): 7.6 min on 16 vCPUs (AMD EPYC).", "r²SCAN single point with independent-particle optics (28 atoms, 45 k-points, 101 empty bands): 11 min on 4 vCPUs (AMD EPYC).", "Together these used 62 vCPU-hours."]}}